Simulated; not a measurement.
{"material": "amorphous SiO₂/largely crystalline HfO₂ with an oxide layer of Ta, at 10.9×10¹⁴ cations/cm²", "family": "thinner and thicker dipole layers between amorphous silica and largely crystalline hafnia", "design": {"dopant": "Ta", "codopant": null, "share": 50, "cations": 12}, "added_cations_1e14_per_cm2": {"Ta": 10.88}, "method": "Learned potentials made this structure. NEP89 quenched the two films, and PET-MAD relaxed them, and then, with every mass set to 25 u, melted the middle of the stack at 5000 K, held it at 3200 K for 4.5 ps, cooled it to 1400 K in 9 ps and then to 100 K, and relaxed it. r²SCAN at 500 eV (PAW, Γ point, dipole correction) then relaxed it for up to 12 steps, towards 0.12 eV/Å. Atoms tagged 0 stayed where the potentials put them, and those tagged 2 moved as one body. The undoped stacks' and crystalline oxides' values were calculated beforehand in the DFT code, with the same PAW files. A threshold shift is the vacuum step of a blank, which is the same stack with a layer of HfO₂, less this stack's. The blank's layer has as many cations as this one. What HSE06 adds to the blank is taken from a blank with eight. No cell was tested for whether bonds still join the silica to the hafnia.", "check_against_measurements": "At this dose the method failed its check. With La, Al and Y, mean shifts from the blank were 0.37 V off, where predicting no shift gives 0.29, though the three came out in the measured order. From the stack with no layer, which wasn't the check's zero, they were 0.20 V off. The measured values were interpolated or scaled from other doses, and the other elements and quantities are unchecked at this one. Measured with Ta alone, in other stacks: about +0.1 V from a cap of unknown dose (Sato et al., VLSI Symposium 2008).", "limits": "There is no silicon channel, gate metal or fixed charge, and the layer was put at the interface by hand. The potentials have no explicit long-range electrostatics. PET-MAD's energies favour large dipoles more than r²SCAN's do, so it probably exaggerates differences between layers. The slab's free faces can set its gap. The melt's height is fixed by an assumed volume for each oxide, which the added thickness mostly repeats.", "note": "This is one small glass. Its step scatters from glass to glass by 0.6 to 1.2 V, depending on the layer, so only the mean of many is a prediction. A state's shares are as the DFT code divides it among the atoms, and another division would give other shares.", "zero_of_the_shifts": "The blank only adds HfO₂ to HfO₂, which should shift nothing, yet its vacuum step lies 0.41 ± 0.05 V from that of the stack with no layer, for an unknown cause. So the zero of these shifts is unsure by about that much, and those from the blank were mostly more negative than the measured ones. This layer's mean shift is negative from the blank and positive from the stack with no layer, so the calculation doesn't show which way it moves a threshold.", "threshold_shift_of_all_cells_V": {"mean": -0.365, "standard_error": 0.061, "cells": 128, "mean_from_the_stack_with_no_layer": 0.045}, "r2SCAN": {"vacuum_step_hafnia_less_silica_eV": -1.983, "slab_gap_eV": 3.626, "highest_filled_state_shares": {"O": 0.94, "Si": 0.0, "Hf": 0.0, "Ta": 0.06}, "lowest_empty_state_shares": {"O": 0.34, "Si": 0.0, "Hf": 0.11, "Ta": 0.55}, "threshold_shift_V": 0.643, "largest_force_left_eV_per_angstrom": 0.066, "dopants": {"Ta": {"effective_coordination_number": 4.93, "oxygen_bond_angstrom": 1.929, "share_of_its_oxygens_on_Si": 0.23, "share_of_its_oxygens_on_Hf": 0.41}}, "Si_O_Si_bridges": 43, "oxygens_on_one_Si": 10, "O_O_bonds": 0}, "structure_from_the_learned_potentials": {"cell_angstrom": [10.5, 10.5, 31.0], "elements": "O O O O O O O O O O Si O O Si O Si O Si Si Si O O Si O Si Si O O O O O O O O O Si Si Si Si O O O O Si Si Si Si O O O O O O Si O Si Si Si O Si Si O O O Si O O O O O O O Hf O O Hf O O O Hf Hf O Hf O Hf Hf Hf Hf O Hf O O Hf O O O Hf Hf Hf O O O O O O O O O O O O Hf Hf O Hf Hf O O O Hf O O Hf O O O O O Hf O O O O O O Hf O O Hf O O O O Hf Ta O Ta O O O Ta O O Ta Ta O O O Ta O O Ta O O O O Ta O O O O O O O O O Ta O Ta O Ta O O O Ta O", "tags": "000000101001100110010111001110000001011111110011010100101011101010111111111211222211112211212122112222211112221211221211111121212122122122112222111111111111111111111111111111111111111111", "positions_angstrom": [[5.554, 1.892, 6.056], [6.562, 4.452, 5.548], [10.26, 9.547, 7.493], [0.335, 1.472, 8.612], [4.855, 10.169, 7.42], [3.696, 0.195, 5.08], [7.622, 7.09, 12.287], [0.95, 10.071, 5.166], [4.778, 1.531, 15.388], [6.982, 8.707, 7.521], [5.445, 3.518, 6.35], [2.945, 5.88, 13.123], [7.588, 10.301, 11.703], [2.313, 3.588, 5.984], [0.058, 5.784, 7.759], [3.656, 6.682, 9.25], [2.675, 3.321, 14.935], [0.138, 5.9, 6.144], [1.889, 1.726, 8.215], [3.972, 6.925, 12.357], [4.656, 7.613, 8.325], [2.168, 6.918, 8.651], [8.963, 4.751, 14.769], [7.965, 3.715, 9.488], [2.177, 0.62, 5.54], [10.296, 10.442, 8.822], [7.521, 4.516, 11.96], [6.353, 9.339, 20.089], [9.368, 2.712, 11.641], [8.821, 9.131, 5.462], [3.919, 3.954, 5.892], [5.776, 3.847, 7.94], [0.394, 7.495, 5.794], [2.238, 0.575, 7.148], [6.264, 9.827, 5.28], [10.348, 2.651, 12.962], [7.304, 8.705, 5.908], [6.644, 0.982, 12.299], [0.909, 5.991, 9.116], [8.372, 8.204, 14.703], [8.695, 0.228, 9.247], [6.487, 5.778, 9.964], [3.606, 7.199, 10.794], [2.883, 3.858, 9.873], [7.601, 5.665, 5.99], [6.919, 4.729, 8.744], [7.709, 9.781, 10.159], [5.157, 0.429, 12.627], [7.612, 5.646, 7.612], [3.829, 5.046, 9.173], [9.173, 5.46, 5.543], [8.51, 8.373, 10.159], [2.057, 3.175, 7.531], [10.387, 9.056, 5.95], [0.365, 9.504, 10.061], [5.102, 0.3, 5.936], [6.763, 5.897, 11.6], [5.566, 8.991, 8.286], [1.405, 4.588, 9.794], [10.021, 8.235, 10.741], [7.951, 3.238, 11.051], [7.103, 7.134, 5.453], [5.344, 6.088, 12.329], [1.957, 2.213, 5.117], [8.842, 7.433, 13.324], [1.336, 4.87, 5.634], [6.756, 2.14, 11.159], [6.141, 9.558, 9.697], [3.523, 3.747, 11.345], [0.079, 6.808, 10.231], [2.794, 2.216, 9.501], [2.686, 0.296, 13.992], [4.806, 3.14, 20.116], [9.953, 1.538, 20.472], [8.158, 7.057, 22.258], [1.241, 7.21, 24.388], [6.365, 6.909, 20.339], [4.664, 4.464, 21.789], [8.24, 5.845, 25.864], [9.991, 4.545, 25.493], [4.743, 1.961, 24.391], [4.743, 5.842, 25.86], [9.821, 6.003, 21.71], [8.116, 1.638, 22.246], [1.247, 2.792, 20.446], [8.077, 8.057, 19.885], [6.489, 9.794, 25.49], [6.494, 4.549, 25.491], [5.085, 4.085, 16.239], [6.47, 0.299, 21.634], [6.489, 8.322, 24.098], [10.338, 4.089, 21.106], [1.24, 1.96, 24.392], [1.228, 6.618, 22.274], [1.24, 8.65, 25.913], [8.239, 0.592, 25.868], [2.407, 5.503, 18.462], [10.042, 0.154, 21.86], [9.989, 9.796, 25.491], [2.992, 3.071, 24.107], [9.991, 3.072, 24.105], [8.238, 8.651, 25.91], [4.744, 3.402, 25.917], [0.326, 10.012, 18.813], [1.412, 9.784, 21.459], [2.988, 7.058, 20.219], [4.696, 7.045, 22.166], [4.737, 0.592, 25.863], [9.991, 8.321, 24.101], [2.991, 8.323, 24.101], [3.417, 9.314, 19.209], [8.24, 7.21, 24.386], [3.064, 5.77, 21.814], [3.112, 1.872, 20.366], [4.74, 7.21, 24.386], [2.992, 4.545, 25.493], [1.302, 1.729, 22.283], [1.242, 5.841, 25.861], [8.942, 3.239, 18.756], [6.525, 5.497, 21.796], [8.686, 5.946, 19.855], [6.683, 3.943, 20.41], [1.322, 8.587, 19.748], [4.847, 1.647, 22.265], [8.242, 3.402, 25.918], [8.381, 9.704, 21.384], [9.988, 5.793, 23.905], [6.224, 1.512, 20.036], [8.241, 1.959, 24.393], [2.416, 4.473, 20.364], [1.24, 3.399, 25.921], [2.983, 0.544, 23.906], [1.76, 7.685, 17.964], [2.991, 5.794, 23.907], [9.986, 0.543, 23.908], [3.1, 0.541, 21.838], [4.74, 8.65, 25.914], [6.488, 0.544, 23.907], [8.482, 3.112, 20.868], [8.198, 0.693, 18.582], [1.238, 0.591, 25.865], [6.492, 5.794, 23.903], [6.494, 3.072, 24.104], [2.989, 9.797, 25.491], [7.121, 8.544, 16.116], [5.053, 7.604, 18.427], [6.446, 1.132, 17.936], [7.046, 2.198, 16.56], [6.108, 9.536, 14.824], [7.202, 5.316, 17.814], [0.994, 0.385, 15.003], [4.58, 4.886, 18.912], [6.14, 9.963, 17.261], [3.517, 8.291, 17.461], [3.03, 3.989, 13.168], [0.43, 5.414, 18.562], [8.247, 4.528, 22.266], [4.727, 2.162, 18.137], [5.445, 5.559, 17.303], [4.566, 9.632, 21.692], [2.589, 3.845, 17.511], [10.032, 1.101, 18.197], [7.134, 1.702, 13.688], [6.078, 7.05, 16.084], [1.29, 3.342, 12.652], [7.372, 4.413, 14.807], [4.827, 8.152, 20.358], [10.092, 1.004, 16.379], [2.223, 1.041, 16.515], [9.943, 8.204, 12.374], [4.882, 3.522, 13.591], [9.427, 5.017, 16.307], [10.127, 7.831, 20.46], [4.033, 8.329, 13.16], [3.714, 9.191, 15.905], [0.91, 2.316, 18.597], [3.394, 2.458, 16.488], [0.048, 1.138, 13.491], [9.119, 4.987, 18.174], [9.4, 6.012, 13.862], [4.362, 9.96, 14.087], [3.567, 6.387, 16.919], [9.711, 3.454, 14.209], [8.064, 8.229, 17.883], [6.184, 2.896, 14.827], [0.648, 9.199, 15.145]]}, "structure_after_r2SCAN": {"cell_angstrom": [10.5, 10.5, 31.0], "elements": "O O O O O O O O O O Si O O Si O Si O Si Si Si O O Si O Si Si O O O O O O O O O Si Si Si Si O O O O Si Si Si Si O O O O O O Si O Si Si Si O Si Si O O O Si O O O O O O O Hf O O Hf O O O Hf Hf O Hf O Hf Hf Hf Hf O Hf O O Hf O O O Hf Hf Hf O O O O O O O O O O O O Hf Hf O Hf Hf O O O Hf O O Hf O O O O O Hf O O O O O O Hf O O Hf O O O O Hf Ta O Ta O O O Ta O O Ta Ta O O O Ta O O Ta O O O O Ta O O O O O O O O O Ta O Ta O Ta O O O Ta O", "tags": "000000101001100110010111001110000001011111110011010100101011101010111111111211222211112211212122112222211112221211221211111121212122122122112222111111111111111111111111111111111111111111", "positions_angstrom": [[5.554, 1.892, 6.056], [6.562, 4.452, 5.548], [10.26, 9.547, 7.493], [0.335, 1.472, 8.612], [4.855, 10.169, 7.42], [3.696, 0.195, 5.08], [7.66, 7.001, 12.203], [0.95, 10.071, 5.166], [4.761, 1.382, 15.219], [6.982, 8.707, 7.521], [5.445, 3.518, 6.35], [2.946, 5.773, 13.065], [7.644, 10.21, 11.667], [2.313, 3.588, 5.984], [0.058, 5.784, 7.759], [3.651, 6.649, 9.173], [2.616, 3.104, 14.688], [0.138, 5.9, 6.144], [1.889, 1.726, 8.215], [3.993, 6.796, 12.303], [4.656, 7.613, 8.325], [2.16, 6.949, 8.624], [9.008, 4.614, 14.557], [7.994, 3.702, 9.405], [2.177, 0.62, 5.54], [10.296, 10.442, 8.822], [7.546, 4.407, 11.887], [6.196, 9.18, 19.85], [9.412, 2.617, 11.447], [8.821, 9.131, 5.462], [3.919, 3.954, 5.892], [5.776, 3.847, 7.94], [0.394, 7.495, 5.794], [2.238, 0.575, 7.148], [6.264, 9.827, 5.28], [10.412, 2.532, 12.733], [7.304, 8.705, 5.908], [6.67, 0.898, 12.175], [0.926, 5.995, 9.094], [8.386, 8.068, 14.61], [8.694, 0.216, 9.228], [6.458, 5.734, 9.965], [3.64, 7.039, 10.746], [2.913, 3.859, 9.74], [7.601, 5.665, 5.99], [6.919, 4.729, 8.744], [7.733, 9.728, 10.109], [5.165, 0.362, 12.441], [7.612, 5.646, 7.612], [3.809, 5.03, 8.972], [9.173, 5.46, 5.543], [8.539, 8.325, 10.075], [2.057, 3.175, 7.531], [10.387, 9.056, 5.95], [0.377, 9.501, 10.049], [5.102, 0.3, 5.936], [6.779, 5.798, 11.584], [5.566, 8.991, 8.286], [1.44, 4.593, 9.754], [10.039, 8.217, 10.691], [7.979, 3.158, 10.933], [7.103, 7.134, 5.453], [5.385, 5.99, 12.364], [1.957, 2.213, 5.117], [8.883, 7.342, 13.225], [1.336, 4.87, 5.634], [6.8, 2.042, 11.027], [6.152, 9.539, 9.694], [3.639, 3.806, 11.18], [0.11, 6.783, 10.233], [2.821, 2.199, 9.474], [2.671, 0.202, 13.785], [4.639, 2.994, 19.858], [9.801, 1.378, 20.192], [7.98, 6.892, 21.97], [1.055, 7.032, 24.099], [6.18, 6.74, 20.059], [4.499, 4.322, 21.525], [8.055, 5.666, 25.575], [9.806, 4.367, 25.204], [4.558, 1.783, 24.102], [4.558, 5.663, 25.571], [9.661, 5.829, 21.43], [7.947, 1.481, 21.971], [1.087, 2.643, 20.165], [7.904, 7.899, 19.673], [6.304, 9.616, 25.201], [6.308, 4.37, 25.202], [5.016, 3.971, 16.014], [6.306, 0.136, 21.367], [6.304, 8.143, 23.809], [10.178, 3.927, 20.846], [1.054, 1.781, 24.103], [1.06, 6.458, 21.99], [1.054, 8.472, 25.624], [8.053, 0.414, 25.578], [2.275, 5.356, 18.183], [9.893, -0.009, 21.567], [9.803, 9.617, 25.202], [2.806, 2.893, 23.818], [9.806, 2.893, 23.816], [8.052, 8.473, 25.621], [4.559, 3.223, 25.628], [0.196, 9.89, 18.524], [1.252, 9.626, 21.149], [2.832, 6.882, 19.915], [4.508, 6.904, 21.884], [4.552, 0.414, 25.574], [9.806, 8.143, 23.812], [2.805, 8.144, 23.812], [3.256, 9.156, 18.943], [8.055, 7.031, 24.097], [2.895, 5.618, 21.517], [2.943, 1.714, 20.084], [4.554, 7.032, 24.097], [2.806, 4.367, 25.204], [1.124, 1.56, 22.002], [1.056, 5.662, 25.572], [8.801, 3.093, 18.5], [6.36, 5.331, 21.506], [8.51, 5.783, 19.622], [6.517, 3.781, 20.136], [1.133, 8.424, 19.429], [4.669, 1.489, 21.984], [8.056, 3.224, 25.628], [8.218, 9.554, 21.136], [9.803, 5.614, 23.616], [6.093, 1.356, 19.782], [8.056, 1.78, 24.104], [2.288, 4.298, 20.086], [1.055, 3.221, 25.631], [2.798, 0.365, 23.617], [1.602, 7.548, 17.657], [2.805, 5.616, 23.618], [9.801, 0.365, 23.618], [2.922, 0.378, 21.546], [4.555, 8.471, 25.625], [6.302, 0.365, 23.618], [8.314, 2.948, 20.594], [8.072, 0.541, 18.331], [1.052, 0.413, 25.576], [6.307, 5.615, 23.614], [6.308, 2.894, 23.814], [2.804, 9.618, 25.202], [7.037, 8.407, 15.913], [4.917, 7.48, 18.154], [6.323, 0.995, 17.697], [7.001, 2.11, 16.392], [6.113, 9.432, 14.6], [7.114, 5.196, 17.524], [0.975, 0.248, 14.784], [4.456, 4.754, 18.659], [6.041, 9.815, 17.052], [3.37, 8.156, 17.184], [3.054, 3.883, 12.974], [0.305, 5.297, 18.402], [8.078, 4.364, 21.992], [4.613, 2.035, 17.911], [5.338, 5.461, 17.074], [4.382, 9.48, 21.41], [2.482, 3.7, 17.247], [9.89, 0.98, 17.911], [7.154, 1.604, 13.566], [5.983, 6.919, 15.825], [1.354, 3.198, 12.377], [7.414, 4.278, 14.604], [4.651, 8.003, 20.084], [9.997, 0.868, 16.096], [2.157, 0.88, 16.332], [9.949, 8.185, 12.321], [4.88, 3.365, 13.418], [9.436, 4.842, 16.11], [9.96, 7.691, 20.2], [4.031, 8.237, 13.027], [3.685, 9.101, 15.68], [0.751, 2.21, 18.313], [3.32, 2.302, 16.254], [0.075, 1.01, 13.249], [9.004, 4.851, 17.944], [9.459, 5.91, 13.711], [4.361, 9.896, 13.89], [3.452, 6.249, 16.662], [9.798, 3.35, 13.986], [7.942, 8.062, 17.69], [6.187, 2.802, 14.67], [0.673, 9.057, 14.944]]}, "run_times": ["melt and quench of 2 cells with the learned potential PET-MAD, 64 runs (186 atoms): 2,757 to 5,511 s each on 4 vCPUs (AMD EPYC, Intel Xeon).", "r²SCAN relaxation, 128 runs (186 atoms): 140 to 1,916 s each on 16 vCPUs (AMD EPYC, Intel Xeon).", "HSE06 single point, 4 runs (186 atoms): 699 to 1,373 s each on 16 vCPUs (AMD EPYC, Intel Xeon)."]}